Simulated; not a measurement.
{"formula": "NbCu3", "space_group": "Pmmn", "property": "plasma frequency and Fermi velocity", "method": {"name": "r²SCAN", "program": "The DFT code and BoltzTraP2 26.3.1", "known_error": "In our tests on 28 metals, its plasma frequencies missed the measured ones by 13% in the median and were mostly too high, most of all in the magnets Fe and FeSn, at 1.7 and 2.6 times the measured."}, "notes": ["BoltzTraP2 interpolated the bands from 324 irreducible k-points. The sums over the Fermi surface are at 300 K, without spin–orbit coupling. The plasma frequency is Drude's, unscreened. All electrons are taken to have one mean free path λ, which isn't calculated. Correlations that make electrons heavier are left out."], "structure": {"origin_choice": 2, "cell": {"a": 4.272, "b": 5.684, "c": 4.321}, "sites": [["Nb", "2a", 0.25, 0.25, 0.1852], ["Cu", "2b", 0.25, 0.75, 0.1991], ["Cu", "4e", 0.25, 0.5026, 0.6828]], "relaxed_in": "r²SCAN", "starting_structure": "a calculated one from the Alexandria database"}, "values": {"plasma_frequency_eV": 3.25, "rms_fermi_velocity_1e5_m_per_s": 4.27, "resistivity_times_mean_free_path_1e-16_ohm_m2": 20.6, "lowest_plasma_frequency_eV": 2.49, "highest_plasma_frequency_eV": 3.86, "resistivity_times_mean_free_path_along_best_axis_1e-16_ohm_m2": 15.2, "resistivity_times_mean_free_path_along_worst_axis_1e-16_ohm_m2": 33.1}, "ground_state": {"method": "r²SCAN", "program": "dft", "energy_above_hull_meV_per_atom": 94, "magnetic_order": "none"}, "notes_on_the_results": {"notes": ["The plasma frequency is 3.86 eV along b, 3.25 along a and 2.49 along c, with a root mean square of 3.25. On their own k-mesh, these sums have 0.29 states per eV and atom at the Fermi level.", "The resistivity times λ is 15.2 × 10⁻¹⁶ Ω m² along b, 20.3 along a and 33.1 along c, with a harmonic mean of 20.6."]}, "run_times": {"this_property": ["r²SCAN single point with band energies (8 atoms, 420 k-points, bands at 128 k-points): 33 s on 4 vCPUs (Intel Xeon).", "r²SCAN single point with band energies, 2 runs (8 atoms, 420 k-points): 14 s (bands at 324 k-points) and 17 s (bands at 320 k-points) on 16 vCPUs (Intel Xeon).", "BoltzTraP2, band interpolation and Boltzmann transport, 2 runs (8 atoms): 3 s (5 bands, 128 irreducible k-points) and 3 s (6 bands, 324 irreducible k-points) on 4 vCPUs (AMD EPYC).", "Together these used 11 vCPU-minutes."]}}